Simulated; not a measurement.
{"formula": "Ta3Se2", "space_group": "Aem2", "property": "refractive index and optical absorption", "method": {"name": "r²SCAN+rVV10 by independent particles, moved to HSE06's gap, without excitons, local fields, phonons or spin–orbit coupling", "program": "dft"}, "notes": ["Coordinates of k are in the reciprocal axes of the conventional cell.", "The remaining notes are on the crystal's structure and ground state.", "The ground state's band edges weren't searched for again with spin–orbit coupling, so its gap with that may be too wide. The ground state's two gaps alone don't show whether spin–orbit coupling has inverted the bands."], "caution": "Some of these results are doubtful; see the notes after them.", "structure": {"cell": {"a": 7.687, "b": 18.006, "c": 5.716}, "sites": [["Ta", "4c", 0.004, 0.25, 0], ["Ta", "4c", 0.337, 0.25, 0.264], ["Ta", "8d", 0.1008, 0.1157, 0.2526], ["Ta", "8d", 0.2738, 0.172, 0.7477], ["Se", "8d", 0.1741, 0.0423, 0.876], ["Se", "8d", 0.4182, 0.1159, 0.3782]], "relaxed_in": "r²SCAN+rVV10", "starting_structure": "a guess, made by putting other elements into another crystal's structure, and relaxing or resizing it with learned potentials"}, "values": {"refractive_index_at_589_nm": null, "onset_of_direct_absorption_at_1_per_μm_eV": null}, "ground_state": {"method": "r²SCAN+rVV10", "program": "dft", "energy_above_hull_meV_per_atom": 0, "magnetic_order": "none"}, "notes_on_the_results": {"notes": ["The unshifted direct gap is under 0.15 eV. The dipoles grow as one over that gap, and a shift doesn't shrink them, so the absorption near the edge can be far too high. So none of the figures in these notes is given as a value.", "Optical spectrum by independent particles, in the DFT code with r²SCAN+rVV10, without excitons, local fields, phonons or spin–orbit coupling. Every transition is moved up by 0.13 eV, which makes the least direct gap 0.24 eV, as in HSE06. That is also its band gap.", "The transition across r²SCAN+rVV10's least direct gap, at a point near k = (0.11, 0.44, 0), is weak: its Kane energy 2|p|²/m is 0.08 eV, as a mean over polarisations (0.00 along a, 0.03 along b and 0.20 along c). The first one at that point whose mean Kane energy is 1 eV or more lies 2.11 eV higher.", "Averaged over polarisations, absorption reaches 1 per μm (10⁴ cm⁻¹) at 0.27 eV, which is 0.03 eV above the band gap of 0.24 eV, and 10 per μm at 0.73 eV. At 589 nm (2.10 eV) it is 53 per μm.", "Some polarisation reaches 1 per μm at 0.24 eV, and at 0.34 eV all of them do, a spread of 0.10 eV. By axis, it is first reached at 0.32 eV along a, 0.34 eV along b and 0.24 eV along c.", "Up to 7 eV, the mean ε₂, smoothed by 0.1 eV, has a peak of 23 at 1.9 eV.", "With the ions held, the mean permittivity is 30.79 in the static limit, for a long-wave index of 5.55 and a birefringence of 0.586. At 589 nm the mean refractive index is 4.27 (3.97 along a, 4.47 along b and 4.40 along c), with a birefringence of 0.499. That photon's energy lies above the direct gap, so the index there is the real part of a complex one, and can change fast with the wavelength. The mean index doesn't rise from 656 nm to 486, where it is 4.71 and 3.63, so it has no Abbe number.", "Sunlight (AM1.5G) offers 69.0 mA/cm² above the band gap of 0.24 eV, of which a film 500 nm thick on a mirror, with no reflection at its front, absorbs 68.5. With only the radiative loss of a perfect absorber with that gap, the film's efficiency would be 2.8%.", "The shift exceeds the gap that it corrects, so the strength of the absorption near the edge is uncertain.", "The remaining notes are on the crystal's structure and ground state.", "The crystal's relaxation moved far from the starting structure.", "The crystal's strongest bonds, judged by their lengths, formed layers before its relaxation, and now form a three-dimensional network.", "In r²SCAN+rVV10, a gap as narrow as this crystal's is often half the real one, or less."], "on_the_method": {"known_error": "Our tests don't cover a spectrum that fails its checks."}}, "run_times": {"this_property": ["HSE06 single point with band energies, 3 runs (20 atoms, 48 k-points): from 63 s (bands at 1 k-point) to 2.3 min (bands at 11 k-points) on 32 vCPUs (AMD EPYC), summing to 5.3 min.", "HSE06 single point (20 atoms, 48 k-points): 2.8 min on 32 vCPUs (AMD EPYC).", "r²SCAN+rVV10 single point with independent-particle optics, 2 runs (20 atoms, 96 k-points): 49 s (1 k-point for the optics, 85 empty bands) and 53 min (137 empty bands, k·p interpolation between the k-points) on 16 vCPUs (AMD EPYC).", "Together these used 19 vCPU-hours."]}}